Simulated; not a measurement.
{"formula": "C15H11Cl2NO2", "space_group": "P-1", "property": "relaxed structure and formation energy", "method": {"name": "r²SCAN+rVV10", "program": "dft", "known_error": "On molecular and organic crystals with hydrogen in our tests, none with a Hubbard U, it put 14 formation energies 0.1 eV per atom below their measured enthalpies, and made volumes 5% too small, on average. Its competing phases and elements may have used any of our builds. Put on one zero, their energies agreed within 0.13 meV per atom in nine of ten, but about one magnetic run in fifty ended in another state."}, "notes": ["The hull is built from a list of measured and predicted phases of these elements, in the same method. Most of those were relaxed by a learned potential and then loosely by DFT, which in a few left the potential's cell as it was.", "The formation energy leaves out zero-point energy, which matters with so much hydrogen, and in our tests those of compounds rich in N–H bonds lay 0.06 to 0.19 eV per atom below their measured enthalpies.", "The cohesive energy is relative to free atoms, and not to free molecules.", "An organic compound can lie far above the hull and still keep, since its bonds change only over high barriers.", "The groups are judged by their atoms' distances, and leave out bonds to metals.", "A label such as C1 counts that element's sites, in the structure's order.", "The formation energy is relative to graphite, H₂ molecules, O₂ molecules, N₂ molecules and Cl₂ molecules.", "Our list of phases has no other structure of this formula, so none was compared.", "In a crystal of molecules, the gap in r²SCAN+rVV10 was typically 35 to 45% narrower than by G₀W₀ in our tests."], "structure": {"cell": {"a": 5.932, "b": 9.845, "c": 11.604, "alpha": 83.22, "beta": 77.62, "gamma": 81.85}, "sites": [["C", "2i", 0.0122, 0.1034, 0.2647], ["C", "2i", 0.0281, 0.5661, 0.3473], ["C", "2i", 0.0701, 0.2203, 0.1855], ["C", "2i", 0.0808, 0.1996, 0.7265], ["C", "2i", 0.0977, 0.6659, 0.8215], ["C", "2i", 0.1043, 0.8417, 0.3122], ["C", "2i", 0.1148, 0.338, 0.7109], ["C", "2i", 0.1825, 0.9798, 0.2748], ["C", "2i", 0.2066, 0.6082, 0.3904], ["C", "2i", 0.2086, 0.8932, 0.6623], ["C", "2i", 0.2475, 0.7448, 0.3709], ["C", "2i", 0.3165, 0.6651, 0.7491], ["C", "2i", 0.3692, 0.7775, 0.6685], ["C", "2i", 0.372, 0.3036, 0.0207], ["C", "2i", 0.3785, 0.7296, 0.0429], ["H", "2i", -0.0013, 0.5417, 0.6408], ["H", "2i", 0.0575, 0.578, 0.8836], ["H", "2i", 0.1918, 0.1255, 0.7726], ["H", "2i", 0.2515, 0.371, 0.746], ["H", "2i", 0.2535, 0.9809, 0.6002], ["H", "2i", 0.3153, 0.5333, 0.4373], ["H", "2i", 0.279, 0.6494, 0.0299], ["H", "2i", 0.3922, 0.7782, 0.3988], ["H", "2i", 0.3781, 0.7281, 0.137], ["H", "2i", 0.405, 0.1342, 0.1377], ["H", "2i", 0.4454, 0.5762, 0.7559], ["O", "2i", 0.2622, 0.4078, 0.9824], ["O", "2i", 0.3935, 0.987, 0.2494], ["N", "2i", 0.2922, 0.2162, 0.1151], ["Cl", "2i", 0.2321, 0.8924, 0.9981], ["Cl", "2i", 0.3599, 0.2273, 0.4259]], "relaxed_in": "r²SCAN+rVV10", "before_relaxation": {"source": "a measured one from the Crystallography Open Database", "space_group": "P-1", "cell": {"a": 5.999, "b": 10.052, "c": 12.161, "alpha": 81.39, "beta": 76.93, "gamma": 81.21}, "sites": [["C", "2i", 0.0148, 0.1072, 0.2645], ["C", "2i", 0.0233, 0.5785, 0.3475], ["C", "2i", 0.0705, 0.2218, 0.1859], ["C", "2i", 0.075, 0.1909, 0.7278], ["C", "2i", 0.0952, 0.6653, 0.82], ["C", "2i", 0.1058, 0.8473, 0.3104], ["C", "2i", 0.1127, 0.3246, 0.7102], ["C", "2i", 0.184, 0.9836, 0.275], ["C", "2i", 0.1976, 0.6164, 0.3881], ["C", "2i", 0.2029, 0.8884, 0.6632], ["C", "2i", 0.2411, 0.7489, 0.3683], ["C", "2i", 0.3086, 0.6634, 0.7482], ["C", "2i", 0.3613, 0.774, 0.6692], ["C", "2i", 0.3652, 0.2992, 0.0193], ["C", "2i", 0.3879, 0.7319, 0.0415], ["H", "2i", 0.003, 0.5118, 0.6412], ["H", "2i", 0.061, 0.5905, 0.8729], ["H", "2i", 0.1695, 0.1261, 0.765], ["H", "2i", 0.2308, 0.3503, 0.7374], ["H", "2i", 0.2411, 0.963, 0.6108], ["H", "2i", 0.286, 0.5521, 0.429], ["H", "2i", 0.3033, 0.6603, 0.0334], ["H", "2i", 0.3623, 0.7733, 0.3938], ["H", "2i", 0.3853, 0.7289, 0.1219], ["H", "2i", 0.39, 0.151, 0.137], ["H", "2i", 0.4177, 0.5875, 0.753], ["O", "2i", 0.252, 0.3955, 0.9795], ["O", "2i", 0.3916, 0.9912, 0.2528], ["N", "2i", 0.2909, 0.2174, 0.1158], ["Cl", "2i", 0.2391, 0.8891, 0.9961], ["Cl", "2i", 0.3716, 0.231, 0.424]]}}, "values": {"formation_energy_eV_per_atom": -0.16, "energy_above_hull_meV_per_atom": 260, "cohesive_energy_eV_per_atom": 5.14, "band_gap_eV": 2.43, "gap_is_direct": false, "least_direct_gap_eV": 2.64, "density_g_per_cm3": 1.57, "volume_Å3_per_atom": 10.52, "magnetic_order": "none", "covalent_groups_of_non_metals_per_formula_unit": {"C15H11Cl2NO2": 1}, "dimensions_of_bonding": 0, "is_polar": false, "nearest_neighbours_Å": {"H–N": 1.02, "C–H": 1.08, "C–O": 1.23, "C–N": 1.35, "C–C": 1.38, "C–Cl": 1.74}, "neighbours": {"C1 and C6": "3 C at 1.40 to 1.48 Å", "C2, C4, C5, C7, C9, C10, C11 and C12": "1 H at 1.08 Å and 2 C at 1.38 to 1.40 Å (C–C–C 120°)", "C3": "1 N at 1.39 Å and 2 C at 1.40 and 1.42 Å", "C8": "1 O at 1.23 Å and 2 C at 1.48 Å", "C13": "2 C at 1.38 and 1.39 Å (121° apart) and 1 Cl at 1.74 Å", "C14": "1 O at 1.23 Å, 1 N at 1.35 Å and 1 C at 1.51 Å", "C15": "2 H at 1.09 Å (109° apart), 1 C at 1.51 Å and 1 Cl at 1.79 Å (C–C–Cl 116°)", "H1, H2, H3, H4, H5, H6, H7, H8, H9 and H11": "1 C at 1.08 to 1.09 Å", "H10": "1 N at 1.02 Å, facing 1 O at 1.83 Å (N–H···O 136°)", "O1 and O2": "1 C at 1.23 Å", "N": "1 H at 1.02 Å and 2 C at 1.35 and 1.39 Å (C–N–C 128°)", "Cl1 and Cl2": "1 C at 1.74 to 1.79 Å"}, "lowest_mixture_of_other_formulas": [{"formula": "C", "share_of_atoms": 0.468}, {"formula": "NH4Cl", "space_group": "P-43m", "share_of_atoms": 0.194, "formation_energy_eV_per_atom": -0.706, "structure_is_from": "the Materials Project"}, {"formula": "(H3O)Cl·2H2O", "space_group": "Cc", "share_of_atoms": 0.177, "formation_energy_eV_per_atom": -1.036, "structure_is_from": "the Materials Project"}, {"formula": "CH4", "space_group": "I-43m", "share_of_atoms": 0.081, "formation_energy_eV_per_atom": -0.258, "structure_is_from": "the Materials Project"}, {"formula": "(H3O)Cl", "space_group": "R3m", "share_of_atoms": 0.081, "formation_energy_eV_per_atom": -0.969, "structure_is_from": "the Materials Project"}], "energy_above_that_mixture_meV_per_atom": 260}, "measured": ["Measured at an unlisted temperature: a = 5.999 Å, b = 10.052 Å, c = 12.161 Å, α = 81.39°, β = 76.93° and γ = 81.21° (Acta Crystallographica E, 2005; COD 2205344). The relaxed volume is 6.9% smaller. In the measured cell, the relaxed fractional coordinates put every atom but H within 0.16 Å of its measured place, and every H within 0.30 Å. A measured place of H is often rough, above all where it was found with X-rays, which hardly see H and put it too near the atom that it is bonded to. One C atom's nearest O in the measured crystal lies at 1.20 Å, and in the relaxed one those two lie 1.23 Å apart. Either the calculation or the measurement may be at fault, since published coordinates are often much less sure than the cell."], "notes_on_the_results": {"notes": ["DFT reaches this structure both by itself and after a learned potential has taken the relaxation's first steps. No distortion of lower symmetry was looked for, except any that an order of spins or orbitals brings, so the crystal may be unstable against one.", "Its volume ends 7% smaller than in the measured structure from which it began. The calculation leaves out thermal and zero-point expansion.", "The strongest bonds, judged by their lengths, form separate C₁₅H₁₁O₂NCl₂ groups, and the shortest contact between those is H–O at 2.27 Å. Between atoms other than H it is C–O at 3.14 Å.", "No moments survive from a start with parallel spins.", "The band gap is indirect, from the zone-boundary point k = (0, 0, 0.5) to the zone-boundary point k = (0.5, 0, 0). The least direct gap lies at the zone-boundary point k = (0, 0, 0.5). Here k is in the reciprocal axes of the conventional cell."]}, "run_times": {"relaxation_and_ground_state": ["The learned potential PET-MAD, first guess at the structure, which DFT may not use (62 atoms): 40 s on 4 vCPUs (AMD EPYC).", "r²SCAN+rVV10 single point, 2 runs (62 atoms, 16 k-points, spin-polarised): 20 to 26 s each on 16 vCPUs (Intel Xeon).", "r²SCAN+rVV10 relaxation, 4 runs (62 atoms): from 7 s (16 k-points, 2 steps) to 54 s (72 k-points, 2 steps) on 16 vCPUs, summing to 2.0 min.", "r²SCAN+rVV10 single point with band energies, 2 runs (62 atoms, 16 k-points): 29 s (bands at 45 k-points) and 49 s (bands at 87 k-points) on 16 vCPUs (Intel Xeon).", "Together these used 67 vCPU-minutes."]}}